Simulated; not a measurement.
{"formula": "SiC", "crystal": "3C-SiC", "space_group": "F-43m", "property": "how much a point defect lowers the lattice thermal conductivity", "of": {"defect": "Ca on C's site", "site": "4c (0.25, 0.25, 0.25)", "charge": 3, "unpaired_electrons": 1, "guest's_distance_from_that_site_in_r²SCAN_Å": 0.96, "masses_amu": {"Ca": 40.1, "C": 12.0}, "1e20_per_cm3_as_percent_of_the_atoms": 0.1}, "series": ["Defects on C's site in 3C-SiC, at a charge of +3, as scatterers of heat", "Ca on C's site in 3C-SiC, at each charge, as a scatterer of heat", "Ca on C's site in different crystals, at a charge of +3, as a scatterer of heat"], "method": {"programs": "VASP 6.6.1 for the forces, phono3py 4.13 for three-phonon scattering and the Boltzmann equation, FourPhonon 1.3 for four-phonon scattering, and our own scripts for the sum over the three lowest branches, isotope scattering (by Tamura's formula), relaxations, force constants and T-matrix", "steps": ["The defect's spin and starting structure were taken from a separate search of ours in VASP, among several structures. By that search's energies in r²SCAN, set against HSE06's band edges, this is its stable charge for Fermi levels from 0.35 to 1 eV above the valence-band top, in a gap of 2.23 eV.", "It was relaxed in r²SCAN in supercells of 64 and 216 sites, and from r²SCAN's structure in HSE06 and in PBEsol in 64, each at that method's own lattice constants, in a uniform background charge, with its spin held. Since one k-point can distort a defect in the small supercell, r²SCAN relaxed it there with 4 symmetric ones, and the force that one alone then leaves was taken out of the other two methods' relaxations. Its distances and stretching constants are given for the large supercell in r²SCAN, and for the small one in the other two. ", "In each of those, force constants were calculated for the guest and its first neighbours, and for any far-moved or spin-bearing atoms and their neighbours, by moves of ±0.02 Å, with symmetry used for equivalent atoms. In r²SCAN's small supercell that was done for the nearest 19 atoms, out to about the second neighbours, and every method takes the outer ones' part from there. HSE06 and PBEsol take the change from the small supercell to the large one from r²SCAN. Further out, to about 8 Å, the change in the force constants comes from the defect's strain and the pure crystal's third-order constants.", "Each phonon's rate of scattering is the T-matrix's, which holds to all orders for one defect in an endless crystal (after Mingo and others, 2010). It's averaged over the defect's orientations, multiplied by the concentration, and added to the phonon's other rates. A rate that is given for a frequency is a weighted mean over the phonons within about 12% of it, each scaled to it as the fourth power (or within about 20% and as the square, for the pure crystal's). So near a sharp resonance it can be far from the rate at that very frequency. Mass and bonds interfere, so their separate parts don't add up to the whole. A resonance here is a frequency at which one scattering channel's phase shift rises through an odd multiple of π/2, where that channel scatters as strongly as it can. It may be sharp or very broad, and is counted only if the shift goes on by at least 0.1π before it falls back. The shifts are found with the crystal's spectrum smoothed over about 0.2% of its highest frequency, so a resonance that needs a sharper feature of that spectrum, such as a flat band's edge, isn't counted. In 200 tests on coarser grids of frequencies and wavevectors, 96% gave the same result within 3%. In the others the lowest resonance moved by up to 60%, or was found on only one grid.", "The pure crystal was relaxed in each method, at 0 K and with no thermal expansion. HSE06's was relaxed in r²SCAN with the hybrid's change in the forces and stress added, as found in a supercell of 64 atoms.", "Its harmonic force constants come from moving each atom by ±0.02 Å, in r²SCAN in a supercell of 216 atoms. HSE06's and PBEsol's are those, plus the method's own difference from r²SCAN in 64 atoms. Each supercell has one k-point, away from Γ, and a cutoff of 420 eV. The dipoles' long-range part has VASP's Born charges in PBEsol, and the electronic permittivity in r²SCAN from our DFT code. It's multiplied by 1.02 in HSE06 and 0.92 in PBEsol, as fitted to their distant force constants.", "Its third- and fourth-order constants were fitted to the forces in small, randomly shaken supercells, in r²SCAN and in PBEsol. HSE06 has no fit of its own. It takes r²SCAN's, with the third order multiplied by 1.02, the ratio of the two methods' cubic forces in one shaken supercell.", "The conductivity is the lattice's alone, with three-phonon, four-phonon and natural isotope scattering, and is a mean over directions unless one is named. Relaxation times were summed over a mesh of 29,791 wavevectors, except in the three lowest branches, which our own script summed over 6,000 distinct ones that crowd towards Γ. There the three- and four-phonon rates are interpolated, with the three-phonon ones near Γ calculated on meshes two and four times as fine. For longer waves than were calculated, both are taken to fall as the square of the frequency. What the full solution of the Boltzmann equation adds to the relaxation times' result was taken from a mesh of 9,261 wavevectors, and the tunnelling between branches was added."], "known_error": "This method missed our pass mark against measurements at 300 K. For 11 impurities that give few free carriers, r²SCAN's added thermal resistivity is typically off by a factor of 1.6, either way, where the mark was 1.5. The worst three are off by 2.5 to 3, and the conductivity itself typically by 22%. Of 21 pairs of their samples that differ clearly, 15 are in the right order. A twelfth impurity gave no result. It's much worse for dopants that give free carriers. For five in Si, 3C-SiC and GaN, the measured added resistivity is typically four times r²SCAN's, and can be far more, probably because the carriers' own scattering is left out. So these values aren't those of a crystal with that many free carriers. The change in the force constants is cut off beyond the nearest atoms, in every method alike. Against r²SCAN's own forces for a frozen sound wave, on ten dopants, that put the bonds' part of the scattering off by about 10% in the middle of the acoustic band, and by a typical factor of 1.5 (2.7 at worst) at the lowest frequencies tested, either way. Against published calculations of 12 defects, r²SCAN's added resistivity is within 40% for nine. For three shallow dopants it's about two to four times smaller than theirs, which we haven't explained."}, "results": {"r²SCAN": {"mean_conductivity_at_300_K_without_free_carriers_W_per_m_K": {"pure": 477, "1e17 per cm³": 474, "1e18 per cm³": 453, "1e19 per cm³": 344, "1e20 per cm³": 157, "1e21 per cm³": 49.4}, "defects_per_cm3_that_lower_it_by": {"a tenth": 2.3e+18, "half": 3.5e+19}, "with_1e20_defects_per_cm3": {"fall_at_300_K_percent": 67, "added_thermal_resistivity_at_300_K_m_K_per_kW": 4.3, "conductivity_at_300_K_with_part_of_the_scattering_W_per_m_K": {"the change of mass alone": 314, "the change of the bonds alone": 167}, "other_conductivities_W_per_m_K": {"at 200 K": {"pure": 921, "with_defects": 216}, "at 400 K": {"pure": 317, "with_defects": 128}, "at 600 K": {"pure": 190, "with_defects": 95.6}, "with boundaries that limit free paths to 20 nm, at 300 K": {"pure": 37.9, "with_defects": 25.4}, "with boundaries that limit free paths to 100 nm, at 300 K": {"pure": 115, "with_defects": 48.9}, "with boundaries that limit free paths to 1000 nm, at 300 K": {"pure": 282, "with_defects": 76.1}}, "below_which_half_of_the_heat_is_carried_by_relaxation_times_at_300_K": {"frequency_THz": {"pure": 5.7}, "free_path_nm": {"pure": 470}}, "mean_scattering_rates_of_phonons_at_300_K_per_ns": {"2 THz": {"by_the_defects": 0.91, "by_their_mass_alone": 0.069, "by_their_bonds_alone": 0.63, "in_the_pure_crystal": 1.9}, "3 THz": {"by_the_defects": 29, "by_their_mass_alone": 0.4, "by_their_bonds_alone": 6.3, "in_the_pure_crystal": 9.2}, "4 THz": {"by_the_defects": 110, "by_their_mass_alone": 1.5, "by_their_bonds_alone": 190, "in_the_pure_crystal": 8.1}, "6 THz": {"by_the_defects": 150, "by_their_mass_alone": 14, "by_their_bonds_alone": 130, "in_the_pure_crystal": 25}, "8 THz": {"by_the_defects": 200, "by_their_mass_alone": 66, "by_their_bonds_alone": 210, "in_the_pure_crystal": 28}, "12 THz": {"by_the_defects": 190, "by_their_mass_alone": 28, "by_their_bonds_alone": 180, "in_the_pure_crystal": 100}}}, "lowest_resonance": {"frequency_THz": 3.5}, "the_guest's_neighbours": [{"to": "2 Si", "distance_Å": 2.42, "stretching_constant_eV_per_Å2": 11.2}, {"to": "4 C", "distance_Å": 2.54, "stretching_constant_eV_per_Å2": 2.1}, {"to": "2 Si", "distance_Å": 2.74, "stretching_constant_eV_per_Å2": 5.9}], "C's_neighbours_in_the_pure_crystal": [{"to": "4 Si", "distance_Å": 1.89, "stretching_constant_eV_per_Å2": 10.0}], "principal_stiffnesses_against_moving_that_atom_alone_eV_per_Å2": {"Ca": [4.9, 14.1, 21.5], "C in the pure crystal": [25.4, 25.4, 25.4]}}, "HSE06": {"mean_conductivity_at_300_K_without_free_carriers_W_per_m_K": {"pure": 517, "1e17 per cm³": 514, "1e18 per cm³": 489, "1e19 per cm³": 361, "1e20 per cm³": 139, "1e21 per cm³": 36.8}, "defects_per_cm3_that_lower_it_by": {"a tenth": 2.1e+18, "half": 2.8e+19}, "with_1e20_defects_per_cm3": {"fall_at_300_K_percent": 73, "added_thermal_resistivity_at_300_K_m_K_per_kW": 5.2, "conductivity_at_300_K_with_part_of_the_scattering_W_per_m_K": {"the change of mass alone": 335, "the change of the bonds alone": 150}, "other_conductivities_W_per_m_K": {"at 200 K": {"pure": 986, "with_defects": 176}, "at 400 K": {"pure": 344, "with_defects": 119}, "at 600 K": {"pure": 207, "with_defects": 93.7}, "with boundaries that limit free paths to 20 nm, at 300 K": {"pure": 39.1, "with_defects": 26.0}, "with boundaries that limit free paths to 100 nm, at 300 K": {"pure": 121, "with_defects": 50.7}, "with boundaries that limit free paths to 1000 nm, at 300 K": {"pure": 305, "with_defects": 77.8}}, "below_which_half_of_the_heat_is_carried_by_relaxation_times_at_300_K": {"frequency_THz": {"pure": 5.8}, "free_path_nm": {"pure": 510}}, "mean_scattering_rates_of_phonons_at_300_K_per_ns": {"2 THz": {"by_the_defects": 4.7, "by_their_mass_alone": 0.069, "by_their_bonds_alone": 2.2, "in_the_pure_crystal": 1.9}, "3 THz": {"by_the_defects": 78, "by_their_mass_alone": 0.4, "by_their_bonds_alone": 330, "in_the_pure_crystal": 8.5}, "4 THz": {"by_the_defects": 31, "by_their_mass_alone": 1.5, "by_their_bonds_alone": 32, "in_the_pure_crystal": 7.4}, "6 THz": {"by_the_defects": 150, "by_their_mass_alone": 15, "by_their_bonds_alone": 120, "in_the_pure_crystal": 22}, "8 THz": {"by_the_defects": 200, "by_their_mass_alone": 65, "by_their_bonds_alone": 210, "in_the_pure_crystal": 28}, "12 THz": {"by_the_defects": 200, "by_their_mass_alone": 28, "by_their_bonds_alone": 190, "in_the_pure_crystal": 91}}}, "lowest_resonance": {"frequency_THz": 2.6}, "the_guest's_neighbours": [{"to": "2 Si", "distance_Å": 2.41, "stretching_constant_eV_per_Å2": 12.0}, {"to": "4 C", "distance_Å": 2.53, "stretching_constant_eV_per_Å2": 2.0}, {"to": "2 Si", "distance_Å": 2.72, "stretching_constant_eV_per_Å2": 6.3}], "C's_neighbours_in_the_pure_crystal": [{"to": "4 Si", "distance_Å": 1.88, "stretching_constant_eV_per_Å2": 10.5}], "principal_stiffnesses_against_moving_that_atom_alone_eV_per_Å2": {"Ca": [4.8, 14.1, 22.1], "C in the pure crystal": [26.1, 26.1, 26.1]}}, "PBEsol": {"mean_conductivity_at_300_K_without_free_carriers_W_per_m_K": {"pure": 463, "1e17 per cm³": 460, "1e18 per cm³": 436, "1e19 per cm³": 321, "1e20 per cm³": 141, "1e21 per cm³": 44.9}, "defects_per_cm3_that_lower_it_by": {"a tenth": 2e+18, "half": 3e+19}, "with_1e20_defects_per_cm3": {"fall_at_300_K_percent": 69, "added_thermal_resistivity_at_300_K_m_K_per_kW": 4.9, "conductivity_at_300_K_with_part_of_the_scattering_W_per_m_K": {"the change of mass alone": 304, "the change of the bonds alone": 152}, "other_conductivities_W_per_m_K": {"at 200 K": {"pure": 892, "with_defects": 196}, "at 400 K": {"pure": 306, "with_defects": 114}, "at 600 K": {"pure": 182, "with_defects": 85.7}, "with boundaries that limit free paths to 20 nm, at 300 K": {"pure": 37.5, "with_defects": 24.7}, "with boundaries that limit free paths to 100 nm, at 300 K": {"pure": 113, "with_defects": 46.6}, "with boundaries that limit free paths to 1000 nm, at 300 K": {"pure": 279, "with_defects": 70.7}}, "below_which_half_of_the_heat_is_carried_by_relaxation_times_at_300_K": {"frequency_THz": {"pure": 5.5}, "free_path_nm": {"pure": 510}}, "mean_scattering_rates_of_phonons_at_300_K_per_ns": {"2 THz": {"by_the_defects": 1.1, "by_their_mass_alone": 0.081, "by_their_bonds_alone": 0.77, "in_the_pure_crystal": 2.6}, "3 THz": {"by_the_defects": 110, "by_their_mass_alone": 0.47, "by_their_bonds_alone": 8.3, "in_the_pure_crystal": 8.7}, "4 THz": {"by_the_defects": 60, "by_their_mass_alone": 1.9, "by_their_bonds_alone": 220, "in_the_pure_crystal": 7.2}, "6 THz": {"by_the_defects": 150, "by_their_mass_alone": 20, "by_their_bonds_alone": 150, "in_the_pure_crystal": 25}, "8 THz": {"by_the_defects": 200, "by_their_mass_alone": 62, "by_their_bonds_alone": 200, "in_the_pure_crystal": 32}, "12 THz": {"by_the_defects": 190, "by_their_mass_alone": 27, "by_their_bonds_alone": 180, "in_the_pure_crystal": 100}}}, "lowest_resonance": {"frequency_THz": 3.3}, "the_guest's_neighbours": [{"to": "2 Si", "distance_Å": 2.42, "stretching_constant_eV_per_Å2": 11.0}, {"to": "4 C", "distance_Å": 2.53, "stretching_constant_eV_per_Å2": 1.8}, {"to": "2 Si", "distance_Å": 2.73, "stretching_constant_eV_per_Å2": 5.7}], "C's_neighbours_in_the_pure_crystal": [{"to": "4 Si", "distance_Å": 1.89, "stretching_constant_eV_per_Å2": 10.1}], "principal_stiffnesses_against_moving_that_atom_alone_eV_per_Å2": {"Ca": [4.3, 12.9, 20.7], "C in the pure crystal": [24.3, 24.3, 24.3]}}}, "agreement": "At 300 K, 1e20 of these defects per cm³ lower the mean conductivity by 67% in r²SCAN, 73% in HSE06 and 69% in PBEsol. So the methods roughly agree on the added resistivity, whose largest value is 1.23 times the smallest. Beside that of the C that it replaces, the guest's mean stiffness is 47% lower in r²SCAN, 48% lower in HSE06 and 48% lower in PBEsol. In every method the change of the bonds alone scatters more than that of mass. The lowest resonance is at 3.5 THz in r²SCAN, 2.6 THz in HSE06 and 3.3 THz in PBEsol.", "structure": {"host": {"cell_in_Å": {"r²SCAN": {"a": 4.354}, "HSE06": {"a": 4.344}, "PBEsol": {"a": 4.358}}, "sites_in_r²SCAN": [["Si", "4a", 0.0, 0.0, 0.0], ["C", "4c", 0.25, 0.25, 0.25]], "starting_structure": "a measured one from the Crystallography Open Database"}, "the_guest's_place_in_r²SCAN_as_fractions_of_the_cell": [0.471, 0.251, 0.249], "nearby_atoms_in_r²SCAN_in_Å_from_the_guest_with_x_along_a_and_y_in_the_plane_of_a_and_b": [["Ca", 0.0, 0.0, 0.0], ["Si", 0.6, 1.66, -1.66], ["Si", 0.6, -1.66, 1.66], ["C", 1.27, 2.19, -0.02], ["C", 1.27, 0.02, -2.19], ["C", 1.27, -0.03, 2.2], ["C", 1.27, -2.2, 0.03], ["Si", -2.27, -1.09, -1.08], ["Si", -2.27, 1.08, 1.09], ["Si", 2.39, 1.09, 1.1], ["Si", 2.39, -1.1, -1.09], ["C", -0.96, -2.09, -2.09], ["C", -0.96, 2.09, 2.09], ["C", -1.0, 2.23, -2.23], ["C", -1.0, -2.24, 2.24]]}, "notes": {"on all the methods": ["These values are for this defect alone, spread at random, with no clusters or precipitates. The higher concentrations may be far more than the crystal can dissolve.", "A charged defect comes with free carriers or with other defects that balance its charge, and their own scattering is left out, as is any heat that carriers conduct. For a shallow dopant, the free carriers can scatter more than the dopant does.", "The charge's pull on the ions is included only within the supercell. In 16 tests in r²SCAN, carrying it on to 11 Å by Coulomb's law typically raised the added resistivity by about 10% (from −4 to +21%), so it's probably a little low here, unless other charges screen that pull. The rates at the lowest frequencies typically rose by half, and at most nearly threefold, while some others fell. In 56 more tests it moved the lowest resonance by over 10% in about a tenth, and at most by a factor of two.", "Scattering by the defect's spin, or by its hopping between equivalent distortions, is left out.", "In r²SCAN the guest has moved 1.0 Å off the site of the C that it replaces, so it isn't a plain substitution.", "Spin–orbit coupling is left out.", "In r²SCAN, the added resistivity at 1e20 per cm³ changes by 6.7% without the finest mesh of wavevectors, by relaxation times, and by 0.7% if the second neighbours' own force constants come from the strain alone.", "In the small supercell, one k-point leaves a force of up to 0.17 eV/Å in r²SCAN on the structure that was relaxed with several. So the defect feels its periodic images strongly there, and the other methods' differences from r²SCAN are less sure.", "The pure crystal's own force constants and scattering rates were calculated once beforehand, in 93 core-hours, which the runs below leave out.", "VASP prints its BRMIX warning once in a charged cell's first, rough run, since that starts from neutral atoms' density. That one is harmless."], "on HSE06": ["Left free, it lost some of the symmetry of r²SCAN's structure in the small supercell, but gained under 1 meV by that. The single k-point lacks that symmetry too and is the likely cause, so it was relaxed again with the symmetry held, and that is the structure used."]}, "run_times": ["r²SCAN relaxation in VASP, 2 runs (64 to 216 atoms): 370 to 1,041 s each on 32 vCPUs (AMD EPYC, Intel Xeon).", "r²SCAN relaxation in VASP (64 atoms): 59 s on 16 vCPUs (Intel Xeon).", "r²SCAN force constants in VASP, 2 runs (64 atoms): 398 to 1,006 s each on 16 vCPUs (Intel Xeon).", "the change in the force constants, and the supercell's stability, 4 runs: 2 s each on 4 vCPUs (AMD EPYC, Intel Xeon).", "r²SCAN force constants in VASP, 5 runs (216 atoms): 1,525 to 2,742 s each on 32 vCPUs (AMD EPYC, Intel Xeon).", "the T-matrix, and the Boltzmann equation in phono3py, 3 runs: 301 to 373 s each on 16 vCPUs (AMD EPYC, Intel Xeon).", "the scattering's phase shifts, for any resonances, 3 runs: 90 to 119 s each on 16 vCPUs (AMD EPYC).", "HSE06 relaxation in VASP, 2 runs (64 atoms): 437 to 685 s each on 16 vCPUs (AMD EPYC, Intel Xeon).", "HSE06 single point, with the orbitals' phases, in VASP (64 atoms): 180 s on 16 vCPUs (Intel Xeon).", "HSE06 force constants in VASP, 2 runs (64 atoms): 1,425 to 1,461 s each on 16 vCPUs (AMD EPYC).", "PBEsol relaxation in VASP (64 atoms): 85 s on 16 vCPUs (Intel Xeon).", "PBEsol force constants in VASP (64 atoms): 685 s on 16 vCPUs (AMD EPYC)."]}